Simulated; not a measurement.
{"material": "amorphous SiO₂ on InSb", "family": "amorphous insulators on silicon, germanium and other cubic channels", "design": {"channel": "InSb", "host": "Si", "guest": null, "share": 0.1, "nitrogen": 0}, "what": "one periodic stack of amorphous SiO₂ and InSb(001), with two interfaces", "formula": "In48O146Sb40Si67", "method": "A stack is periodic, with two abrupt interfaces on InSb(001), and has no native oxide, interlayer, hydrogen or fixed charge. Both of the channel's faces end in In. The insulator has just enough extra anions to take the electrons of the faces' cut bonds. The insulator was melted and quenched between the faces by the learned potential PET-MAD, with every mass set to 25 u, under restraints that keep the channel whole, its back bonds free of anions, the anions apart and the film unpolarised. Then r²SCAN relaxed it for up to about eight steps at one k-point, with the channel's inner planes held, and lined up the two sides by the potentials at their atoms. The insulator's edges are medians over 6 cells of the glass alone, which PET-MAD quenched and r²SCAN relaxed. They are from PBE0 with 1/ε∞ of exact exchange, in one snapshot of PET-MAD's zero-point and 300 K vibrations. The channel's edges are HSE06's at r²SCAN's lattice, with the valence edge raised as spin–orbit coupling raises r²SCAN's. The code is our DFT code, but for the channel's lattice and spin–orbit shift and the glass's ε∞, which are VASP's.", "check_against_measurements": {"summary": "This method failed its check, against internal photoemission from one group on 12 channels and photoemission from seven groups on silicon. Between channels, a change in the insulator's conduction edge over the channel's valence edge was 0.68 eV off (root mean square), where 0.5 was allowed and predicting no change gives 0.70. A change of insulator was 0.69 eV off for electrons, against 0.64, and 0.87 for holes, against 0.92. Without silica, both were about twice as far off as predicting no change. Against internal photoemission, the conduction edges of insulators other than silica lay 0.5 eV too low on silicon, on average, and 0.5 eV too high on germanium. Barriers for holes were 0.7 eV too high on average, and Al₂O₃'s and HfO₂'s on silicon 0.9 to 2.3 eV too high. Nine of the alloy channels weren't compared, SiGe among them. The channel's gap, which the barrier for electrons subtracts, is unchecked, as are the density, the permittivity and the bonds.", "properties": {}}, "caveats": ["The potential feels no long-range field, and it sets where the ions near the interface end up, and so the interface's dipole. Melting eight pairs again in r²SCAN moved their mean barriers by up to 0.7 eV, and the standard errors leave that out.", "A stack has a gap if r²SCAN gives it over 0.3 eV at its one k-point. The others are averaged in, and the mean is unsound if they are the majority.", "By our own rule, a cell is partly crystallised if its cations' strongest Bragg peak is over half a perfect crystal's. Glassy ones have 0.15 to 0.4 of it, and some lie between.", "The hybrid's gaps of these glasses can miss those of real films by about 2 eV either way. Silica's is 9.9 eV against a measured 8.9 (Afanas'ev and Stesmans, 2000)."], "caution": "Some of these results are doubtful; see the notes after them.", "this_stack": {"electron_barrier_ev": 5.735, "hole_barrier_ev": 4.078, "r2scan_gap_at_one_k_point_ev": 0.196}, "mean_of_all_stacks": {"electron_barrier_ev": 4.826, "hole_barrier_ev": 4.987, "percent_with_a_gap": 70.0}, "partly_crystallised": false, "strongest_bragg_peak_of_the_cations": 0.146, "mean_atom_of_the_channel_faces": {"bonds_to_insulator_anions": 2.125, "bonds_to_insulator_cations": 0.125, "bonds_along_the_face": 0.0, "share_with_under_four_bonds": 0.125}, "largest_force_left_ev_angstrom": 0.271, "quench_ps": 13.8, "structure_from_learned_potential": {"lattice_angstrom": [[13.113, 0.0, 0.0], [0.0, 13.113, 0.0], [0.0, 0.0, 35.185]], "sites_fractional": [["In", 0.9989, 0.0004, 0.4578], ["In", 0.219, 0.2085, 0.4491], ["In", 0.982, 0.4667, 0.4559], ["In", 0.2986, 0.7951, 0.4543], ["In", 0.5122, 0.9858, 0.4806], ["In", 0.7331, 0.279, 0.4425], ["In", 0.5849, 0.5383, 0.5061], ["In", 0.7674, 0.7925, 0.4762], ["Sb", 0.1287, 0.3744, 0.4096], ["Sb", 0.39, 0.1093, 0.42], ["Sb", 0.1299, 0.8805, 0.4134], ["Sb", 0.404, 0.623, 0.4254], ["Sb", 0.5929, 0.4145, 0.4139], ["Sb", 0.8728, 0.1317, 0.415], ["Sb", 0.6308, 0.8853, 0.4224], ["Sb", 0.8753, 0.6362, 0.4228], ["In", 0.999, 0.2497, 0.369], ["In", 0.2572, 0.0078, 0.3707], ["In", 0.9997, 0.7463, 0.3728], ["In", 0.2668, 0.5184, 0.374], ["In", 0.4996, 0.2528, 0.3737], ["In", 0.7515, 0.0012, 0.3717], ["In", 0.5037, 0.7504, 0.3741], ["In", 0.7536, 0.5072, 0.3738], ["Sb", 0.125, 0.125, 0.3261], ["Sb", 0.375, 0.375, 0.3261], ["Sb", 0.125, 0.625, 0.3261], ["Sb", 0.375, 0.875, 0.3261], ["Sb", 0.625, 0.125, 0.3261], ["Sb", 0.875, 0.375, 0.3261], ["Sb", 0.625, 0.625, 0.3261], ["Sb", 0.875, 0.875, 0.3261], ["In", 0.0, 0.0, 0.2795], ["In", 0.25, 0.25, 0.2795], ["In", 0.0, 0.5, 0.2795], ["In", 0.25, 0.75, 0.2795], ["In", 0.5, 0.0, 0.2795], ["In", 0.75, 0.25, 0.2795], ["In", 0.5, 0.5, 0.2795], ["In", 0.75, 0.75, 0.2795], ["Sb", 0.125, 0.375, 0.2329], ["Sb", 0.375, 0.125, 0.2329], ["Sb", 0.125, 0.875, 0.2329], ["Sb", 0.375, 0.625, 0.2329], ["Sb", 0.625, 0.375, 0.2329], ["Sb", 0.875, 0.125, 0.2329], ["Sb", 0.625, 0.875, 0.2329], ["Sb", 0.875, 0.625, 0.2329], ["In", 0.0, 0.25, 0.1863], ["In", 0.25, 0.0, 0.1863], ["In", 0.0, 0.75, 0.1863], ["In", 0.25, 0.5, 0.1863], ["In", 0.5, 0.25, 0.1863], ["In", 0.75, 0.0, 0.1863], ["In", 0.5, 0.75, 0.1863], ["In", 0.75, 0.5, 0.1863], ["Sb", 0.125, 0.125, 0.1398], ["Sb", 0.375, 0.375, 0.1398], ["Sb", 0.125, 0.625, 0.1398], ["Sb", 0.375, 0.875, 0.1398], ["Sb", 0.625, 0.125, 0.1398], ["Sb", 0.875, 0.375, 0.1398], ["Sb", 0.625, 0.625, 0.1398], ["Sb", 0.875, 0.875, 0.1398], ["In", 0.9996, 0.9973, 0.0908], ["In", 0.2588, 0.2393, 0.0928], ["In", 0.0163, 0.4902, 0.0896], ["In", 0.2488, 0.7472, 0.0945], ["In", 0.5059, 0.992, 0.093], ["In", 0.753, 0.2498, 0.0931], ["In", 0.4989, 0.5, 0.0953], ["In", 0.7504, 0.7534, 0.093], ["Sb", 0.1628, 0.3684, 0.0403], ["Sb", 0.3589, 0.0912, 0.0467], ["Sb", 0.1042, 0.8442, 0.0478], ["Sb", 0.3639, 0.6105, 0.0514], ["Sb", 0.607, 0.3566, 0.0486], ["Sb", 0.8889, 0.1419, 0.0446], ["Sb", 0.6487, 0.8944, 0.0448], ["Sb", 0.8779, 0.6208, 0.0479], ["In", 0.0209, 0.2612, 0.9945], ["In", 0.2351, 0.9489, 0.9998], ["In", 0.0054, 0.705, 0.9913], ["In", 0.3446, 0.4243, 0.9948], ["In", 0.5082, 0.1927, 0.0053], ["In", 0.7474, 0.0595, 0.9933], ["In", 0.5093, 0.7474, 0.0244], ["In", 0.7122, 0.5199, 0.0172], ["O", 0.4355, 0.2318, 0.8389], ["O", 0.1662, 0.1732, 0.7313], ["Si", 0.8362, 0.5941, 0.6916], ["O", 0.172, 0.4214, 0.8951], ["O", 0.6388, 0.9771, 0.8986], ["Si", 0.088, 0.3475, 0.8763], ["Si", 0.3739, 0.9347, 0.8207], ["Si", 0.7224, 0.1674, 0.7584], ["O", 0.0574, 0.3625, 0.6973], ["Si", 0.4996, 0.7087, 0.7032], ["O", 0.8902, 0.6755, 0.8662], ["Si", 0.1475, 0.0887, 0.5267], ["O", 0.5713, 0.8627, 0.5119], ["Si", 0.1409, 0.3093, 0.7988], ["O", 0.7623, 0.2424, 0.7913], ["Si", 0.8529, 0.955, 0.5351], ["O", 0.5128, 0.3106, 0.6729], ["O", 0.3773, 0.4092, 0.8066], ["Si", 0.4899, 0.021, 0.6896], ["O", 0.2752, 0.5074, 0.9443], ["O", 0.7437, 0.6591, 0.5069], ["O", 0.8033, 0.3683, 0.9274], ["Si", 0.3246, 0.9348, 0.5362], ["O", 0.2357, 0.9113, 0.6583], ["O", 0.6996, 0.4284, 0.8138], ["O", 0.7119, 0.1961, 0.908], ["O", 0.6088, 0.6266, 0.9953], ["O", 0.1455, 0.2128, 0.6583], ["O", 0.2227, 0.4766, 0.7038], ["O", 0.2405, 0.5251, 0.5986], ["O", 0.3719, 0.908, 0.4935], ["O", 0.2972, 0.2915, 0.6964], ["O", 0.826, 0.1636, 0.5999], ["O", 0.6931, 0.5705, 0.8661], ["O", 0.7491, 0.887, 0.5364], ["Si", 0.1212, 0.4345, 0.727], ["Si", 0.9231, 0.5124, 0.7668], ["O", 0.329, 0.2827, 0.5535], ["O", 0.1158, 0.932, 0.9624], ["Si", 0.3728, 0.2436, 0.9267], ["Si", 0.1495, 0.159, 0.9177], ["Si", 0.0656, 0.144, 0.7551], ["O", 0.6008, 0.1256, 0.8555], ["O", 0.4199, 0.6221, 0.8107], ["Si", 0.0944, 0.9455, 0.9178], ["Si", 0.2172, 0.2989, 0.5353], ["Si", 0.4071, 0.7285, 0.7867], ["O", 0.9788, 0.965, 0.9037], ["Si", 0.226, 0.1933, 0.6922], ["Si", 0.4838, 0.9427, 0.6046], ["O", 0.1963, 0.724, 0.4884], ["O", 0.6145, 0.1173, 0.9772], ["Si", 0.1386, 0.4588, 0.5913], ["O", 0.1096, 0.7452, 0.6574], ["Si", 0.791, 0.179, 0.5564], ["O", 0.4306, 0.0244, 0.8445], ["Si", 0.6878, 0.873, 0.8795], ["O", 0.7569, 0.8998, 0.6915], ["O", 0.4896, 0.015, 0.6425], ["Si", 0.8088, 0.6012, 0.5401], ["Si", 0.3889, 0.7328, 0.6285], ["O", 0.9273, 0.6384, 0.5369], ["Si", 0.288, 0.4512, 0.901], ["O", 0.6209, 0.6445, 0.6341], ["O", 0.1383, 0.8617, 0.7963], ["O", 0.5824, 0.7994, 0.6995], ["O", 0.1134, 0.7001, 0.5551], ["Si", 0.3672, 0.2839, 0.806], ["Si", 0.6307, 0.8648, 0.5514], ["O", 0.1136, 0.1007, 0.4816], ["O", 0.5669, 0.3017, 0.7431], ["Si", 0.6659, 0.651, 0.8994], ["O", 0.645, 0.3748, 0.8832], ["O", 0.79, 0.7082, 0.6989], ["O", 0.0921, 0.0394, 0.7767], ["O", 0.1208, 0.2298, 0.8813], ["O", 0.6689, 0.1894, 0.5536], ["O", 0.8968, 0.9162, 0.4935], ["Si", 0.8513, 0.1251, 0.7141], ["O", 0.0412, 0.5303, 0.5841], ["O", 0.0666, 0.0163, 0.5476], ["O", 0.4554, 0.7125, 0.7459], ["O", 0.1013, 0.5762, 0.9845], ["O", 0.5943, 0.9877, 0.7102], ["O", 0.9278, 0.8184, 0.6644], ["O", 0.3603, 0.3523, 0.9045], ["Si", 0.0133, 0.6433, 0.5703], ["Si", 0.5391, 0.3813, 0.7102], ["O", 0.6889, 0.8874, 0.8335], ["Si", 0.7427, 0.8198, 0.8003], ["O", 0.9697, 0.7053, 0.6059], ["Si", 0.191, 0.6004, 0.9559], ["O", 0.9963, 0.0632, 0.6164], ["O", 0.2476, 0.2585, 0.8128], ["O", 0.7942, 0.478, 0.5329], ["O", 0.2915, 0.8675, 0.8445], ["O", 0.4089, 0.469, 0.5571], ["Si", 0.8579, 0.9723, 0.9082], ["Si", 0.6291, 0.5417, 0.6651], ["Si", 0.1784, 0.8263, 0.634], ["O", 0.9502, 0.6163, 0.6727], ["Si", 0.3454, 0.7605, 0.9548], ["Si", 0.2199, 0.7915, 0.8183], ["O", 0.1598, 0.043, 0.9023], ["O", 0.5072, 0.1055, 0.517], ["O", 0.4561, 0.7035, 0.9627], ["O", 0.794, 0.0638, 0.7496], ["O", 0.574, 0.5932, 0.9211], ["O", 0.0523, 0.2291, 0.7875], ["Si", 0.5834, 0.2014, 0.5194], ["O", 0.8369, 0.3742, 0.4699], ["O", 0.9199, 0.6064, 0.7969], ["O", 0.8861, 0.4077, 0.7885], ["Si", 0.8593, 0.691, 0.8216], ["O", 0.7349, 0.6962, 0.8106], ["O", 0.4259, 0.4339, 0.7202], ["Si", 0.4332, 0.345, 0.5588], ["O", 0.9518, 0.7318, 0.9382], ["Si", 0.4779, 0.1324, 0.8608], ["Si", 0.0654, 0.3059, 0.6562], ["O", 0.2709, 0.7591, 0.6166], ["O", 0.2567, 0.8361, 0.5462], ["O", 0.3982, 0.9657, 0.5715], ["Si", 0.8852, 0.6558, 0.9125], ["Si", 0.9172, 0.4181, 0.9312], ["O", 0.6051, 0.1316, 0.7665], ["O", 0.9563, 0.3904, 0.9729], ["O", 0.759, 0.5405, 0.6626], ["O", 0.8314, 0.0767, 0.5334], ["O", 0.5186, 0.3093, 0.5275], ["Si", 0.9907, 0.718, 0.651], ["O", 0.5549, 0.6042, 0.6959], ["O", 0.3685, 0.4304, 0.6496], ["O", 0.635, 0.4482, 0.7001], ["O", 0.4462, 0.1618, 0.905], ["O", 0.447, 0.8416, 0.8033], ["Si", 0.8656, 0.3856, 0.5156], ["Si", 0.3419, 0.5627, 0.5763], ["O", 0.229, 0.3132, 0.4905], ["Si", 0.5245, 0.5959, 0.9625], ["O", 0.4715, 0.4914, 0.9727], ["O", 0.1727, 0.3744, 0.762], ["O", 0.7685, 0.6227, 0.5822], ["Si", 0.4823, 0.3834, 0.638], ["Si", 0.1963, 0.741, 0.8928], ["O", 0.6303, 0.7549, 0.5713], ["O", 0.2625, 0.193, 0.9326], ["Si", 0.6403, 0.4655, 0.8518], ["Si", 0.6896, 0.0889, 0.8853], ["O", 0.7596, 0.7866, 0.6279], ["Si", 0.2792, 0.9702, 0.6945], ["O", 0.2576, 0.0363, 0.5286], ["O", 0.5228, 0.4858, 0.8452], ["O", 0.3051, 0.6369, 0.5418], ["O", 0.8031, 0.8642, 0.8961], ["Si", 0.2182, 0.7228, 0.533], ["O", 0.9169, 0.5389, 0.9226], ["Si", 0.6565, 0.8839, 0.7179], ["O", 0.8483, 0.534, 0.7312], ["O", 0.7653, 0.6616, 0.9259], ["O", 0.2843, 0.7409, 0.784], ["O", 0.3119, 0.759, 0.9105], ["Si", 0.7947, 0.3483, 0.8112], ["O", 0.9595, 0.2542, 0.6427], ["O", 0.1302, 0.8424, 0.8963], ["O", 0.2827, 0.0889, 0.6821], ["O", 0.3977, 0.9447, 0.703], ["O", 0.261, 0.6885, 0.976], ["O", 0.8291, 0.003, 0.9507], ["O", 0.3556, 0.8673, 0.9761], ["O", 0.7674, 0.2185, 0.7181], ["O", 0.1491, 0.199, 0.546], ["O", 0.9828, 0.3674, 0.8972], ["O", 0.1088, 0.3872, 0.6263], ["O", 0.4624, 0.8259, 0.6163], ["O", 0.8453, 0.2792, 0.5378], ["Si", 0.6938, 0.6999, 0.6056], ["O", 0.4035, 0.7201, 0.6737], ["Si", 0.1842, 0.9592, 0.7732], ["O", 0.9185, 0.9202, 0.5719], ["O", 0.1039, 0.8899, 0.6049], ["O", 0.8072, 0.053, 0.8766], ["Si", 0.3272, 0.4119, 0.6931], ["O", 0.9816, 0.4241, 0.5119], ["O", 0.9691, 0.1412, 0.727], ["O", 0.0699, 0.1709, 0.9518], ["O", 0.8171, 0.3122, 0.855], ["Si", 0.0238, 0.9709, 0.5879], ["O", 0.1516, 0.643, 0.9155], ["O", 0.1613, 0.3952, 0.5535], ["O", 0.6456, 0.2055, 0.4803], ["O", 0.2032, 0.9398, 0.7284], ["O", 0.0377, 0.507, 0.7479], ["O", 0.4759, 0.3162, 0.5999], ["Si", 0.8059, 0.8041, 0.6702], ["Si", 0.7458, 0.3086, 0.8933], ["O", 0.475, 0.1333, 0.7082], ["O", 0.299, 0.9892, 0.789], ["O", 0.1858, 0.7065, 0.8486], ["Si", 0.5098, 0.1926, 0.7466], ["Si", 0.411, 0.5109, 0.8309], ["O", 0.6288, 0.7658, 0.8881], ["O", 0.8586, 0.0931, 0.6697], ["O", 0.0889, 0.3768, 0.8318], ["O", 0.8694, 0.8114, 0.8058], ["O", 0.567, 0.4701, 0.6329], ["O", 0.4126, 0.6299, 0.6043], ["O", 0.4049, 0.2206, 0.7688], ["O", 0.3344, 0.5224, 0.868], ["O", 0.4123, 0.2803, 0.9688], ["Si", 0.911, 0.1434, 0.6324], ["O", 0.6914, 0.8559, 0.7608], ["O", 0.593, 0.9491, 0.5822]]}, "structure_after_r2scan": {"lattice_angstrom": [[13.113, 0.0, 0.0], [0.0, 13.113, 0.0], [0.0, 0.0, 35.185]], "sites_fractional": [["In", 0.995, 0.0012, 0.4626], ["In", 0.2214, 0.2054, 0.454], ["In", 0.9891, 0.4593, 0.4597], ["In", 0.2944, 0.7962, 0.4582], ["In", 0.5152, 0.9749, 0.4836], ["In", 0.7317, 0.2768, 0.4489], ["In", 0.5557, 0.6566, 0.5226], ["In", 0.7924, 0.7773, 0.4737], ["Sb", 0.131, 0.3677, 0.4119], ["Sb", 0.3925, 0.1093, 0.4227], ["Sb", 0.1283, 0.8849, 0.4152], ["Sb", 0.397, 0.6252, 0.424], ["Sb", 0.5919, 0.4129, 0.4181], ["Sb", 0.8692, 0.1305, 0.4171], ["Sb", 0.6372, 0.8765, 0.4263], ["Sb", 0.885, 0.627, 0.4235], ["In", 0.9973, 0.2477, 0.3703], ["In", 0.2605, 0.0104, 0.372], ["In", 0.0023, 0.7478, 0.3736], ["In", 0.2631, 0.5122, 0.374], ["In", 0.5013, 0.2545, 0.3753], ["In", 0.7475, 0.9981, 0.3734], ["In", 0.5076, 0.752, 0.3749], ["In", 0.7479, 0.5026, 0.375], ["Sb", 0.125, 0.125, 0.3261], ["Sb", 0.375, 0.375, 0.3261], ["Sb", 0.125, 0.625, 0.3261], ["Sb", 0.375, 0.875, 0.3261], ["Sb", 0.625, 0.125, 0.3261], ["Sb", 0.875, 0.375, 0.3261], ["Sb", 0.625, 0.625, 0.3261], ["Sb", 0.875, 0.875, 0.3261], ["In", 0.0, 0.0, 0.2795], ["In", 0.25, 0.25, 0.2795], ["In", 0.0, 0.5, 0.2795], ["In", 0.25, 0.75, 0.2795], ["In", 0.5, 0.0, 0.2795], ["In", 0.75, 0.25, 0.2795], ["In", 0.5, 0.5, 0.2795], ["In", 0.75, 0.75, 0.2795], ["Sb", 0.125, 0.375, 0.2329], ["Sb", 0.375, 0.125, 0.2329], ["Sb", 0.125, 0.875, 0.2329], ["Sb", 0.375, 0.625, 0.2329], ["Sb", 0.625, 0.375, 0.2329], ["Sb", 0.875, 0.125, 0.2329], ["Sb", 0.625, 0.875, 0.2329], ["Sb", 0.875, 0.625, 0.2329], ["In", 0.0, 0.25, 0.1863], ["In", 0.25, 0.0, 0.1863], ["In", 0.0, 0.75, 0.1863], ["In", 0.25, 0.5, 0.1863], ["In", 0.5, 0.25, 0.1863], ["In", 0.75, 0.0, 0.1863], ["In", 0.5, 0.75, 0.1863], ["In", 0.75, 0.5, 0.1863], ["Sb", 0.125, 0.125, 0.1398], ["Sb", 0.375, 0.375, 0.1398], ["Sb", 0.125, 0.625, 0.1398], ["Sb", 0.375, 0.875, 0.1398], ["Sb", 0.625, 0.125, 0.1398], ["Sb", 0.875, 0.375, 0.1398], ["Sb", 0.625, 0.625, 0.1398], ["Sb", 0.875, 0.875, 0.1398], ["In", 0.0021, 0.9953, 0.0908], ["In", 0.2565, 0.2403, 0.0927], ["In", 0.0161, 0.4891, 0.0905], ["In", 0.2483, 0.7473, 0.0946], ["In", 0.5042, 0.9937, 0.0931], ["In", 0.7568, 0.2461, 0.0932], ["In", 0.5039, 0.4954, 0.0959], ["In", 0.7529, 0.7505, 0.0934], ["Sb", 0.1593, 0.3718, 0.0412], ["Sb", 0.3573, 0.0928, 0.0467], ["Sb", 0.1039, 0.8417, 0.0472], ["Sb", 0.367, 0.6075, 0.0525], ["Sb", 0.612, 0.3549, 0.0482], ["Sb", 0.8881, 0.1359, 0.0446], ["Sb", 0.6493, 0.8929, 0.0458], ["Sb", 0.8756, 0.6157, 0.0484], ["In", 0.0117, 0.2664, 0.9974], ["In", 0.2334, 0.9539, 0.0005], ["In", 0.002, 0.7015, 0.9929], ["In", 0.3458, 0.4276, 0.9967], ["In", 0.509, 0.1961, 0.0069], ["In", 0.7425, 0.0496, 0.9951], ["In", 0.5146, 0.7423, 0.0263], ["In", 0.7175, 0.5125, 0.0132], ["O", 0.4266, 0.2345, 0.8433], ["O", 0.1588, 0.174, 0.7345], ["Si", 0.8318, 0.5957, 0.6955], ["O", 0.1654, 0.4373, 0.8966], ["O", 0.6357, 0.9785, 0.9008], ["Si", 0.0857, 0.3555, 0.8797], ["Si", 0.3638, 0.9369, 0.8241], ["Si", 0.7169, 0.1674, 0.7614], ["O", 0.0516, 0.3614, 0.7008], ["Si", 0.4931, 0.7097, 0.7065], ["O", 0.8863, 0.6792, 0.8682], ["Si", 0.1449, 0.0853, 0.5305], ["O", 0.5591, 0.8502, 0.5203], ["Si", 0.1335, 0.3108, 0.8021], ["O", 0.7603, 0.24, 0.7946], ["Si", 0.8488, 0.9546, 0.5386], ["O", 0.5108, 0.3105, 0.6766], ["O", 0.3697, 0.4107, 0.8102], ["Si", 0.4823, 0.0222, 0.6939], ["O", 0.2739, 0.5106, 0.9472], ["O", 0.7402, 0.6684, 0.5124], ["O", 0.7981, 0.3708, 0.9298], ["Si", 0.3225, 0.9322, 0.5392], ["O", 0.2352, 0.9071, 0.6621], ["O", 0.6967, 0.4264, 0.8156], ["O", 0.7077, 0.1983, 0.9101], ["O", 0.6111, 0.6253, 0.996], ["O", 0.1433, 0.2151, 0.6613], ["O", 0.218, 0.4749, 0.7067], ["O", 0.2363, 0.5238, 0.6023], ["O", 0.3708, 0.9044, 0.4965], ["O", 0.294, 0.2896, 0.7012], ["O", 0.8239, 0.1613, 0.6023], ["O", 0.6918, 0.5708, 0.8674], ["O", 0.7395, 0.9003, 0.5422], ["Si", 0.116, 0.4346, 0.7298], ["Si", 0.9191, 0.5126, 0.7696], ["O", 0.3259, 0.277, 0.5606], ["O", 0.1044, 0.9567, 0.9673], ["Si", 0.365, 0.2443, 0.9307], ["Si", 0.1454, 0.1669, 0.9218], ["Si", 0.0576, 0.1459, 0.758], ["O", 0.5918, 0.1279, 0.8592], ["O", 0.4136, 0.6242, 0.8135], ["Si", 0.0898, 0.956, 0.9217], ["Si", 0.2161, 0.2933, 0.541], ["Si", 0.3978, 0.7305, 0.7896], ["O", 0.9761, 0.9665, 0.9047], ["Si", 0.221, 0.193, 0.6958], ["Si", 0.4751, 0.9418, 0.6091], ["O", 0.1912, 0.7236, 0.491], ["O", 0.6124, 0.1154, 0.9795], ["Si", 0.1343, 0.4579, 0.5946], ["O", 0.1065, 0.7435, 0.6619], ["Si", 0.7911, 0.1772, 0.5586], ["O", 0.421, 0.0261, 0.8482], ["Si", 0.685, 0.8758, 0.8806], ["O", 0.75, 0.9001, 0.6931], ["O", 0.4773, 0.0143, 0.6469], ["Si", 0.8043, 0.6003, 0.5433], ["Si", 0.3834, 0.7289, 0.6309], ["O", 0.9218, 0.6409, 0.5409], ["Si", 0.2834, 0.4556, 0.9037], ["O", 0.6145, 0.6462, 0.6386], ["O", 0.1288, 0.8635, 0.7997], ["O", 0.573, 0.8028, 0.7021], ["O", 0.1075, 0.7034, 0.5578], ["Si", 0.3596, 0.2854, 0.8097], ["Si", 0.6278, 0.8685, 0.5576], ["O", 0.1101, 0.0997, 0.4856], ["O", 0.5591, 0.3042, 0.7475], ["Si", 0.6631, 0.6532, 0.8999], ["O", 0.6414, 0.3775, 0.8853], ["O", 0.7876, 0.7104, 0.7036], ["O", 0.082, 0.0403, 0.7793], ["O", 0.1292, 0.242, 0.8858], ["O", 0.6689, 0.1823, 0.5553], ["O", 0.8922, 0.9099, 0.4973], ["Si", 0.8442, 0.127, 0.7166], ["O", 0.0388, 0.531, 0.5861], ["O", 0.0647, 0.0114, 0.551], ["O", 0.4442, 0.7162, 0.7485], ["O", 0.1041, 0.5769, 0.9889], ["O", 0.5892, 0.9904, 0.7131], ["O", 0.9259, 0.819, 0.6687], ["O", 0.3466, 0.3511, 0.908], ["Si", 0.0094, 0.6444, 0.5736], ["Si", 0.5345, 0.3824, 0.7138], ["O", 0.6868, 0.8917, 0.8347], ["Si", 0.7393, 0.822, 0.8018], ["O", 0.9668, 0.7046, 0.6098], ["Si", 0.1917, 0.6042, 0.9597], ["O", 0.9926, 0.0605, 0.6198], ["O", 0.2399, 0.2604, 0.8165], ["O", 0.7973, 0.4791, 0.5345], ["O", 0.2818, 0.8697, 0.8482], ["O", 0.4017, 0.463, 0.5605], ["Si", 0.8549, 0.9757, 0.9087], ["Si", 0.6238, 0.5431, 0.6702], ["Si", 0.1752, 0.8237, 0.6379], ["O", 0.9454, 0.617, 0.6766], ["Si", 0.346, 0.7627, 0.9566], ["Si", 0.2098, 0.7938, 0.822], ["O", 0.1538, 0.0524, 0.9049], ["O", 0.5094, 0.0914, 0.5212], ["O", 0.4566, 0.7059, 0.9655], ["O", 0.7879, 0.0641, 0.7521], ["O", 0.5702, 0.5965, 0.9215], ["O", 0.0456, 0.2299, 0.791], ["Si", 0.5795, 0.1924, 0.5225], ["O", 0.8413, 0.3716, 0.4726], ["O", 0.9149, 0.6064, 0.7998], ["O", 0.8841, 0.4074, 0.7914], ["Si", 0.8551, 0.6933, 0.8235], ["O", 0.7304, 0.6994, 0.8134], ["O", 0.4211, 0.4356, 0.7227], ["Si", 0.431, 0.3401, 0.5624], ["O", 0.947, 0.7338, 0.9406], ["Si", 0.4687, 0.1339, 0.8643], ["Si", 0.0606, 0.3059, 0.6595], ["O", 0.2652, 0.755, 0.6197], ["O", 0.2563, 0.8324, 0.549], ["O", 0.3925, 0.9648, 0.5752], ["Si", 0.8808, 0.6585, 0.9143], ["Si", 0.9114, 0.4212, 0.9344], ["O", 0.5994, 0.134, 0.7703], ["O", 0.9434, 0.3972, 0.9775], ["O", 0.7532, 0.5441, 0.6667], ["O", 0.838, 0.078, 0.5351], ["O", 0.5112, 0.2962, 0.531], ["Si", 0.9876, 0.7178, 0.6548], ["O", 0.5549, 0.6075, 0.7019], ["O", 0.3626, 0.4243, 0.6523], ["O", 0.6313, 0.4491, 0.7046], ["O", 0.4362, 0.1611, 0.9087], ["O", 0.4364, 0.8435, 0.8068], ["Si", 0.8665, 0.3854, 0.5185], ["Si", 0.3362, 0.5581, 0.5785], ["O", 0.2309, 0.3067, 0.4963], ["Si", 0.5246, 0.5978, 0.9633], ["O", 0.4724, 0.4935, 0.9741], ["O", 0.1659, 0.3755, 0.7654], ["O", 0.7608, 0.6155, 0.5857], ["Si", 0.4787, 0.3824, 0.6415], ["Si", 0.1934, 0.7462, 0.8972], ["O", 0.6312, 0.755, 0.5762], ["O", 0.2565, 0.1933, 0.9408], ["Si", 0.6376, 0.4664, 0.853], ["Si", 0.6841, 0.0912, 0.8873], ["O", 0.7613, 0.7813, 0.6315], ["Si", 0.2736, 0.9688, 0.6985], ["O", 0.2551, 0.0327, 0.5304], ["O", 0.5209, 0.4876, 0.8456], ["O", 0.2964, 0.6311, 0.5438], ["O", 0.8, 0.8671, 0.8975], ["Si", 0.2131, 0.7208, 0.5358], ["O", 0.9122, 0.5415, 0.925], ["Si", 0.6501, 0.8855, 0.7198], ["O", 0.8425, 0.5341, 0.7348], ["O", 0.7608, 0.6636, 0.9275], ["O", 0.2745, 0.7403, 0.7886], ["O", 0.3128, 0.7546, 0.9123], ["Si", 0.7924, 0.3474, 0.8135], ["O", 0.9558, 0.2516, 0.6462], ["O", 0.1357, 0.85, 0.906], ["O", 0.276, 0.0873, 0.686], ["O", 0.3919, 0.9457, 0.7088], ["O", 0.2628, 0.692, 0.9794], ["O", 0.8279, 0.0083, 0.9512], ["O", 0.3522, 0.8721, 0.9759], ["O", 0.7593, 0.2195, 0.7211], ["O", 0.1472, 0.1935, 0.5513], ["O", 0.9818, 0.3682, 0.9025], ["O", 0.1006, 0.3896, 0.63], ["O", 0.4556, 0.824, 0.6199], ["O", 0.8413, 0.2799, 0.5407], ["Si", 0.693, 0.6954, 0.6105], ["O", 0.3989, 0.7132, 0.676], ["Si", 0.1743, 0.9604, 0.7763], ["O", 0.9147, 0.9177, 0.5751], ["O", 0.1001, 0.8879, 0.6092], ["O", 0.8016, 0.0559, 0.8776], ["Si", 0.3222, 0.4098, 0.6961], ["O", 0.9843, 0.4195, 0.5157], ["O", 0.9609, 0.1454, 0.7301], ["O", 0.0589, 0.1814, 0.9531], ["O", 0.8152, 0.3145, 0.8577], ["Si", 0.0201, 0.9678, 0.5913], ["O", 0.1472, 0.6499, 0.9207], ["O", 0.1583, 0.3901, 0.5579], ["O", 0.6368, 0.1977, 0.4821], ["O", 0.1954, 0.9386, 0.7318], ["O", 0.0332, 0.5086, 0.7505], ["O", 0.4796, 0.3164, 0.6032], ["Si", 0.8042, 0.8042, 0.674], ["Si", 0.7418, 0.3109, 0.8954], ["O", 0.468, 0.1346, 0.7125], ["O", 0.288, 0.9916, 0.7929], ["O", 0.1719, 0.7135, 0.8535], ["Si", 0.5034, 0.1945, 0.7505], ["Si", 0.4075, 0.5128, 0.8333], ["O", 0.6267, 0.7682, 0.8889], ["O", 0.8527, 0.093, 0.6725], ["O", 0.0809, 0.3791, 0.8349], ["O", 0.8658, 0.8128, 0.8071], ["O", 0.5589, 0.4737, 0.6385], ["O", 0.4086, 0.6292, 0.605], ["O", 0.3988, 0.2205, 0.7732], ["O", 0.3365, 0.5253, 0.8719], ["O", 0.411, 0.2841, 0.9715], ["Si", 0.9074, 0.1414, 0.6352], ["O", 0.6868, 0.8562, 0.7625], ["O", 0.5871, 0.9486, 0.5889]]}, "definitions": "The barrier for holes is the channel's valence edge less the insulator's, and that for electrons is the insulator's conduction edge less the channel's. By our own rule, the glass's valence edge passes over one filled level for every 20 anions, which in oxides usually puts it 0.2 to 0.7 eV under the highest, and with nitrogen can put it further. Its conduction edge passes over up to as many empty levels that are spread over fewer than ten atoms.", "notes_on_the_results": {"caveats": ["The channel has next to no gap in this calculation, and any that the real one has would lower the barrier for electrons."]}, "run_times": ["r²SCAN and HSE06 on the channel's crystal in our DFT code (8 atoms): 59 s on 16 vCPUs (AMD EPYC).", "melt, quench and vibrations of the glass with PET-MAD, 6 runs (117 atoms): 2,438 to 2,602 s each on 4 vCPUs (AMD EPYC).", "r²SCAN relaxation of the glass in our DFT code, 6 runs (117 atoms): 114 to 294 s each on 16 vCPUs (AMD EPYC, Intel Xeon).", "levels of the glass in our DFT code, once with HSE06 and twice with dielectric-dependent PBE0, 6 runs (117 atoms): 205 to 374 s each on 16 vCPUs (AMD EPYC, Intel Xeon).", "melt and quench of the insulator on the channel with PET-MAD, 10 runs (301 atoms): 887 to 1,749 s each on 16 vCPUs (AMD EPYC, Intel Xeon).", "r²SCAN relaxation of the stack in our DFT code, 10 runs (301 atoms): 329 to 1,142 s each on 16 vCPUs (AMD EPYC, Intel Xeon)."]}